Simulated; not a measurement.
{"formula": "Bi4Ge3O12", "space_group": "I-43d", "property": "the elastic constants, and the bulk, shear and Young's moduli", "method": {"name": "small strains, starting from the crystal as relaxed in revPBE", "program": "our DFT code", "run_in": "revPBE", "as_run": ["Our DFT code strained the relaxed crystal, in revPBE."], "in_general": "The cell is strained slightly along each independent direction, its atoms are relaxed, and the elastic constants are read from the stresses, in the ground state's own method and magnetic order. The moduli are Hill's means for a dense polycrystal at 0 K. They say how a perfect crystal gives at first, and nothing of when it yields or breaks. Our DFT code, VASP or ABINIT gives the forces and stresses, and our own scripts fit the constants to them. Outside our DFT code they also relax the atoms, and they correct VASP's stress for its cutoff."}, "notes": ["Our DFT code strained the relaxed crystal, in revPBE."], "values": {"bulk_modulus_in_GPa": 36, "shear_modulus_in_GPa": 36, "Young's_modulus_in_GPa": 81}, "structure": {"cell": {"a": 10.853}, "sites": [["Bi", "16c", 0.092, 0.092, 0.092], ["Ge", "12a", 0.375, 0, 0.25], ["O", "48e", 0.0401, 0.1228, 0.6808]], "relaxed_in": "revPBE", "starting_structure": "a measured one from the Crystallography Open Database"}, "notes_on_the_results": {"notes": ["Elastic constants in GPa (atoms relaxed under strains of about 1%): C₁₁ = 84.1, C₁₂ = 12.2, C₄₄ = 35.7.", "A polycrystal, by Hill's mean: bulk modulus 36.2 GPa, shear modulus 35.8 GPa, Young's modulus 80.8 GPa, Poisson's ratio 0.13."]}, "run_times": {"this_calculation": ["Our DFT code, revPBE relaxation in a fixed cell for the elastic constants, 3 runs (38 atoms, 3×3×3 k-mesh): from 8 s (1 step) to 98 s (7 steps) on 16 vCPUs (AMD EPYC), summing to 2.6 min."]}}